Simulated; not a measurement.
{"formula": "Sr2GaSbO6", "space_group": "P2_1/c", "property": "relaxed structure and formation energy", "method": {"name": "r²SCAN", "program": "dft", "known_error": "On oxides and halides in our tests, it missed measured formation enthalpies by 0.07 eV per atom and volumes by 1% on average. Its competing phases and elements may have used any of our builds. Put on one zero, their energies agreed within 0.13 meV per atom in nine of ten, but about one magnetic run in fifty ended in another state."}, "notes": ["A learned potential took the relaxation's first steps, and DFT finished it. No distortion of lower symmetry was looked for, except any that an order of spins or orbitals brings, so the crystal may be unstable against one.", "The values with spin–orbit coupling rest on a further run, with no atom moved. All the others leave it out.", "The hull is built from a list of measured and predicted phases of these elements, in the same method. Most of those were relaxed by a learned potential and then loosely by DFT, which in a few left the potential's cell as it was.", "A label such as O1 counts that element's sites, in the structure's order.", "The gap in r²SCAN is typically 20 to 30% too narrow, by our tests."], "values": {"formation_energy_eV_per_atom": -2.471, "energy_above_hull_meV_per_atom": 0, "cohesive_energy_eV_per_atom": 5.07, "band_gap_eV": 2.27, "gap_is_direct": true, "least_direct_gap_eV": 2.27, "density_g_per_cm3": 6.3, "volume_Å3_per_atom": 12.2, "magnetic_order": "none", "formation_energy_with_spin_orbit_eV_per_atom": -2.466, "band_gap_with_spin_orbit_eV": 2.27, "least_direct_gap_with_spin_orbit_eV": 2.27, "dimensions_of_bonding": 3, "is_polar": false, "nearest_neighbours_Å": {"Ga–O": 1.98, "Sb–O": 1.98, "Sr–O": 2.55}, "neighbours": {"Sr": "12 O at 2.55 to 3.05 Å [SrO₁₂ cuboctahedron]", "Ga": "6 O (2 at 1.98 and 4 at 1.99 Å) [GaO₆ octahedron]", "Sb": "6 O at 1.98 Å [SbO₆ octahedron]", "O1": "1 Sb at 1.98 Å, 1 Ga at 1.99 Å (Sb–O–Ga 168°) and 4 Sr at 2.61 to 2.99 Å", "O2": "1 Sb at 1.98 Å, 1 Ga at 1.99 Å (Sb–O–Ga 168°) and 4 Sr at 2.61 to 2.99 Å", "O3": "1 Sb at 1.98 Å, 1 Ga at 1.98 Å (Sb–O–Ga 165°) and 4 Sr at 2.55 to 3.05 Å"}, "shortest_distances_of_other_pairs_Å": {"Sr–Ga": 3.38, "Sr–Sb": 3.38, "Sr–Sr": 3.92, "Ga–Sb": 3.92}, "lowest_mixture_of_other_formulas": [{"formula": "Sr2Sb2O7", "space_group": "Imma", "share_of_atoms": 0.481, "formation_energy_eV_per_atom": -2.335, "structure_is_from": "the Materials Project"}, {"formula": "Sr3Ga4O9", "space_group": "P-1", "share_of_atoms": 0.4, "formation_energy_eV_per_atom": -2.548, "structure_is_from": "the Materials Project"}, {"formula": "Sr6Sb2O11", "space_group": "P1", "share_of_atoms": 0.119, "formation_energy_eV_per_atom": -2.655, "structure_is_by_analogy": true}], "energy_above_that_mixture_meV_per_atom": -13}, "measured": ["Measured on Sr2GaSbO6 (B-site ordered tetragonal double perovskite, I4/m): band gap 3.83 eV (powder, 300 K, diffuse reflectance).", "Measured on Sr2GaSbO6 (I4/m): band gap 3.52 eV (powder, 295 K, diffuse reflectance).", "Measured on Sr2GaSbO6 (tetragonal, I4/m): density 6.22 g/cm³."], "structure": {"cell": {"a": 5.594, "b": 5.562, "c": 9.635, "beta": 125.5}, "sites": [["Sr", "4e", 0.2478, 0.0054, 0.7497], ["Ga", "2a", 0, 0, 0], ["Sb", "2d", 0.5, 0, 0.5], ["O", "4e", 0.2175, 0.241, 0.4755], ["O", "4e", 0.235, 0.7415, 0.4755], ["O", "4e", 0.2971, 0.0016, 0.2501]], "relaxed_in": "r²SCAN", "before_relaxation": {"source": "a calculated one from the Alexandria database", "space_group": "P2_1/c", "cell": {"a": 5.663, "b": 5.633, "c": 9.769, "beta": 125.42}, "sites": [["Sr", "4e", 0.2465, 0.0151, 0.7496], ["Ga", "2a", 0, 0, 0], ["Sb", "2d", 0.5, 0, 0.5], ["O", "4e", 0.2017, 0.229, 0.4714], ["O", "4e", 0.243, 0.7298, 0.4714], ["O", "4e", 0.305, 0.0056, 0.2504]]}}, "notes_on_the_results": {"notes": ["Through its 12 O, Sr shares faces with 6 Sr, 4 Ga and 4 Sb, and corners with 12 Sr. Through its 6 O, Ga shares faces with 8 Sr, and corners with 6 Sb. Through its 6 O, Sb shares faces with 8 Sr, and corners with 6 Ga.", "The formation energy is relative to fcc Sr (ferromagnetic in r²SCAN, unlike the real metal; the moments lower that metal by about 8 meV per Sr atom), α-Ga, rhombohedral Sb and O₂ molecules.", "Another structure of this formula, one from the Materials Project in space group I4/m, is level with the crystal, and has nearly the same volume.", "No moments survive from a start with parallel spins.", "The band gap is direct, at Γ."]}, "run_times": {"relaxation_and_ground_state": ["The learned potential PET-MAD, first guess at the structure, which DFT may not use (20 atoms): 16 s on 4 vCPUs (AMD EPYC).", "r²SCAN single point, 2 runs (20 atoms): 10 s (24 k-points) and 16 s (36 k-points, spin-polarised) on 4 vCPUs (AMD EPYC).", "r²SCAN relaxation, 2 runs (20 atoms): 11 s (150 k-points, 2 steps) and 12 s (36 k-points, 8 steps) on 16 vCPUs (AMD EPYC).", "r²SCAN single point with band energies (20 atoms, 36 k-points, bands at 91 k-points): 13 s on 16 vCPUs (AMD EPYC).", "r²SCAN single point with band energies (20 atoms, 36 k-points, bands at 20 k-points): 14 s on 4 vCPUs (AMD EPYC).", "r²SCAN+SOC single point with band energies (20 atoms, 24 k-points, bands at 12 k-points): 14 s on 16 vCPUs (AMD EPYC).", "Together these used 17 vCPU-minutes."]}}